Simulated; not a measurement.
{"formula": "Cu2MgSiSe4", "space_group": "Pmn2_1", "property": "pair of antisites", "of": {"defect": "Cu and Mg on each other's sites", "charge": 0}, "method": {"name": "r²SCAN supercell, relaxed in a fixed cell", "program": "dft", "known_error": "It wasn't checked against measurement; in our tests larger cells changed it by up to 0.52 eV, and may change it by more where the two atoms aren't neighbours or leave their sites."}, "notes": ["Two nearby atoms of unlike elements, from among Cu, Mg and Si, were exchanged in a supercell of 64 atoms that repeats every 12.3 Å, and all atoms were relaxed in the fixed cell.", "Only the neutral defect was calculated, though in a crystal with a gap a charged one may cost less.", "The remaining notes are on the crystal's structure and ground state.", "r²SCAN puts Cu's and Ag's filled d levels too high, so such a compound's gap is typically 0.6 to 1.1 eV too narrow, and can close."], "structure": {"cell": {"a": 7.955, "b": 6.782, "c": 6.514}, "sites": [["Cu", "4b", 0.2474, 0.177, 0], ["Mg", "2a", 0, 0.3461, 0.4889], ["Si", "2a", 0, 0.6764, 0.9913], ["Se", "2a", 0, 0.3533, 0.8868], ["Se", "2a", 0, 0.6967, 0.344], ["Se", "4b", 0.2315, 0.8409, 0.8678]], "relaxed_in": "r²SCAN", "starting_structure": "a measured one from the Crystallography Open Database"}, "values": {"energy_to_exchange_two_nearby_atoms_eV": 0.27}, "ground_state": {"method": "r²SCAN", "program": "dft", "energy_above_hull_meV_per_atom": 14, "magnetic_order": "none"}, "notes_on_the_results": {"notes": ["The cheapest pair is Cu–Mg (3.81 Å), whose exchange takes 0.27 eV.", "The mean distance to the atoms that were nearest to each site goes from 2.42 to 2.56 Å with Mg on Cu's site (4 Se) and from 2.59 to 2.45 Å with Cu on Mg's site (4 Se).", "The crystal's gap in r²SCAN is 1.34 eV, and the swap leaves no level deep in it, and no free electrons or holes.", "A learned potential (PET-OMat) gave DFT its first guesses, and found no other low minimum by pushing the atoms around this pair, leaving aside any in which it goes back. Also relaxed: Cu–Mg (3.92 Å), 0.04 eV higher; Cu–Mg (4.08 Å), 0.05 eV higher; Cu–Mg (4.03 Å), 0.05 eV higher. Further pairs were relaxed only with that potential, which puts Mg–Si (3.98 Å), Mg–Si (3.97 Å), Mg–Si (3.94 Å) and 3 more higher, though it can misrank them."]}, "run_times": {"this_property": ["The learned potential PET-OMat, relaxations of a supercell with an antisite pair (64 atoms, 10 defect positions): 33 s on 16 vCPUs (Intel Xeon).", "r²SCAN relaxation in a fixed cell, 5 runs (64 atoms, 4 k-points, 4 steps): 33 to 47 s each on 16 vCPUs (AMD EPYC), summing to 3.2 min.", "r²SCAN single point, 12 runs (64 atoms): from 40 s (4 k-points, spin-polarised) to 83 s (16 k-points) on 16 vCPUs (AMD EPYC), summing to 12 min.", "r²SCAN single point, 2 runs (16 atoms): 8 s (16 k-points) and 25 s (64 k-points) on 4 vCPUs (Intel Xeon 6975P-C).", "Together these used 4.1 vCPU-hours.", "Its runs, timed or not, include those on the perfect crystal."]}}